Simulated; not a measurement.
{"formula": "FeGeOS", "space_group": "Pca2_1", "property": "band gap", "method": {"name": "HSE06, without phonons or spin–orbit coupling", "program": "dft", "known_error": "In our tests on 44 magnetic insulators of 3d metals, HSE06 missed the measured gap, mostly an edge of absorption, by 0.7 eV on average, and was usually too wide."}, "notes": ["Whether the gap is direct is judged in the zone of the magnetic cell, which is twice as large as the crystal's primitive cell and folds its bands.", "The remaining notes are on the crystal's structure and ground state.", "r²SCAN can choose the wrong magnetic order, or give one to a crystal that really has none."], "caution": "The crystal's structure or ground state is in some doubt; see the notes after the results.", "values": {"band_gap_eV": 2.15, "gap_type": "indirect", "least_direct_gap_eV": 2.32}, "structure": {"cell": {"a": 7.645, "b": 6.8, "c": 5.331}, "sites": [["Fe", "4a", 0.0912, 0.1419, 0], ["Ge", "4a", 0.1106, 0.6209, 0.1099], ["O", "4a", 0.032, 0.4106, 0.9079], ["S", "4a", 0.097, 0.1292, 0.4456]], "relaxed_in": "r²SCAN", "starting_structure": "a calculated one from the Open Quantum Materials Database"}, "ground_state": {"method": "r²SCAN", "program": "dft", "energy_above_hull_meV_per_atom": 203, "band_gap_eV": 0.82, "magnetic_order": "antiferromagnetic"}, "notes_on_the_results": {"notes": ["The remaining notes are on the crystal's structure and ground state.", "Another structure of this formula, one from OQMD in space group P2_12_12_1, lies 35 meV per atom below the crystal.", "In its magnetic order, a distortion shifts atoms by up to 0.01 Å, which is averaged out in the structure that is given."]}, "run_times": {"this_property": ["HSE06 single point with band energies (32 atoms, 18 k-points, bands at 8 k-points, spin-polarised): 4.3 min on 32 vCPUs (Intel Xeon)."]}}